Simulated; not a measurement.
{"formula": "CuP4S3I", "space_group": "Cmce", "property": "refractive index and optical absorption", "method": {"name": "r²SCAN+rVV10 by independent particles, moved to HSE06's gap, without excitons, local fields, phonons or spin–orbit coupling", "program": "dft", "known_error": "In our tests on 54 crystals with direct gaps over 1.2 eV, it missed the refractive index measured below the gap by 3% on average, while Abbe numbers were about a quarter too high, and absorption near the edge was often only half the measured."}, "notes": ["Local fields would lower the index and the absorption most for light polarised perpendicular to its chains. If p, d or f levels of I form a band edge, spin–orbit coupling mixes them, which can brighten a weak or forbidden transition, though not one that parity forbids.", "The onsets share the error of HSE06's gap. In our tests on 80 compounds of Cu or Ag, HSE06 missed the measured gap by 0.35 eV on average, and was usually too narrow.", "The remaining notes are on the crystal's structure and ground state.", "r²SCAN binds monovalent Cu in halides too weakly against divalent Cu and the metal, by 0.3 to 0.5 eV for each Cu atom in our tests against measurement. So it makes the real CuCl, CuBr and CuI unstable, and halides with less Cu too stable.", "r²SCAN+rVV10 puts Cu's and Ag's filled d levels too high, so such a compound's gap is typically 0.6 to 1.1 eV too narrow, and can close."], "caution": "Some of these results are doubtful; see the notes after them.", "structure": {"cell": {"a": 7.797, "b": 21.595, "c": 10.322}, "sites": [["Cu", "8d", 0.1979, 0, 0], ["P", "8f", 0, 0.1228, 0.2811], ["P", "8f", 0, 0.2211, 0.5296], ["P", "16g", 0.1431, 0.0835, 0.4544], ["S", "8f", 0, 0.2179, 0.3241], ["S", "16g", 0.2072, 0.1605, 0.5673], ["I", "8f", 0, 0.0347, 0.8092]], "relaxed_in": "r²SCAN+rVV10", "starting_structure": "a calculated one from the Materials Project"}, "values": {"refractive_index_at_long_wavelengths": 2.53, "electronic_permittivity": 6.39, "refractive_index_at_589_nm": 2.72, "refractive_index_at_589_nm_by_polarisation": {"along a": 2.65, "along b": 2.86, "along c": 2.64}, "birefringence_at_long_wavelengths": 0.175, "birefringence_at_589_nm": 0.22, "abbe_number": null, "onset_of_direct_absorption_at_1_per_μm_eV": 2.81, "onset_above_band_gap_eV": 0.35, "onset_of_direct_absorption_at_10_per_μm_eV": 3.42, "direct_absorption_at_589_nm_per_μm": 0, "efficiency_of_an_ideal_solar_cell_0.5_μm_thick_by_direct_absorption_percent": 7.6}, "ground_state": {"method": "r²SCAN+rVV10", "program": "dft", "energy_above_hull_meV_per_atom": 12, "magnetic_order": "none"}, "notes_on_the_results": {"notes": ["Every transition is moved up by 0.77 eV, which makes the least direct gap 2.48 eV, as in HSE06. That is also its band gap, to within 0.02 eV.", "The transition across r²SCAN+rVV10's least direct gap, at Γ, is weak: its Kane energy 2|p|²/m is 0.06 eV, as a mean over polarisations (0.18 along a, 0.00 along b and 0.00 along c). The first transition at that point whose mean Kane energy is 1 eV or more lies 1.04 eV higher.", "Direct absorption that is under 1 per μm, but can still matter in a thick piece, begins at the least direct gap of 2.48 eV.", "The polarisations' onsets lie close together: their spread, from where one reaches 1 per μm to where all do, is 0.02 eV.", "Up to 9 eV, the mean ε₂, smoothed by 0.1 eV, has peaks of 8.1 at 5.9 eV, 7.3 at 6.5 eV, 7.7 at 7.4 eV and 7.3 at 8.3 eV.", "The mean index rises by 0.1964 from 656 to 486 nm, for an Abbe number of 8.8, which doesn't count, since the crystal absorbs at or near those wavelengths.", "Sunlight (AM1.5G) offers 6.7 mA/cm² above the band gap of 2.46 eV, of which a film 500 nm thick on a mirror, with no reflection at its front, absorbs 3.9. With only the radiative loss of a perfect absorber with that gap, a film's efficiency would be 7.6%.", "Spin–orbit coupling, which is left out, narrows the least direct gap by 0.09 eV, and may move the onsets by as much."]}, "run_times": {"this_property": ["HSE06 single point with band energies (36 atoms, 15 k-points, bands at 5 k-points): 44 s on 32 vCPUs (AMD EPYC).", "r²SCAN+rVV10 single point with independent-particle optics (36 atoms, 24 k-points, 12-point k-mesh for the optics, 307 bands, k·p interpolation between the k-points): 66 s on 16 vCPUs (AMD EPYC).", "r²SCAN+rVV10 single point with independent-particle optics (36 atoms, 24 k-points, 1 k-point for the optics, 61 empty bands): 31 s on 16 vCPUs (AMD EPYC).", "Together these used 49 vCPU-minutes."]}}